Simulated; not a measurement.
{"formula": "Cu3SeS2", "space_group": "Cmcm", "property": "electric field gradients and quadrupole couplings", "method": {"name": "r²SCAN", "program": "dft", "known_error": "In our tests on 74 crystals, 83 quadrupole couplings of various elements lay typically 10% from the measured ones, and within 25% four times in five, though small ones can be far off."}, "notes": ["The gradients are for atoms at rest. Vzz is the tensor's principal value of largest size. A coupling is the size of eQVzz/h, for the isotope's tabulated quadrupole moment Q (Stone, IAEA, INDC(NDS)-0833, 2021). A site's number counts its element's sites in the structure's order."], "caution": "Some of these results are doubtful; see the notes after them.", "values": {"sites": {"Cu1": {"Vzz_1e21_V_per_m2": 4.72, "asymmetry": 0.03, "Vzz_axis": "along c", "isotope": "63Cu", "quadrupole_coupling_size_MHz": 25.1, "highest_NQR_line_MHz": 12.5}, "Cu2": {"Vzz_1e21_V_per_m2": 0.97, "asymmetry": 0.14, "Vzz_axis": "at 89° to its shortest bond (to S)", "isotope": "63Cu", "quadrupole_coupling_size_MHz": 5.14, "highest_NQR_line_MHz": 2.58}, "Se": {"Vzz_1e21_V_per_m2": -0.79, "asymmetry": 0.13}, "S": {"Vzz_1e21_V_per_m2": 20.0, "asymmetry": 0.04, "isotope": "33S", "quadrupole_coupling_size_MHz": 33.5, "highest_NQR_line_MHz": 16.8}}}, "structure": {"cell": {"a": 3.843, "b": 6.766, "c": 16.58}, "sites": [["Cu", "4c", 0, 0.1086, 0.25], ["Cu", "8f", 0, 0.1595, 0.6014], ["Se", "4c", 0, 0.7791, 0.25], ["S", "8f", 0, 0.4935, 0.5638]], "relaxed_in": "r²SCAN", "starting_structure": "a calculated one from the Open Quantum Materials Database"}, "ground_state": {"method": "r²SCAN", "program": "dft", "energy_above_hull_meV_per_atom": 68, "magnetic_order": "none"}, "notes_on_the_results": {"notes": ["At Cu2, a coarser mesh of k-points changes the gradient by 7%.", "By Löwdin's projections, Cu1's d orbitals hold 9.73 electrons, and dxy + dx²−y² − (dxz + dyz)/2 − dz² is −0.14, with z along the axis of Vzz; Cu2's d orbitals hold 9.75 electrons, and dxy + dx²−y² − (dxz + dyz)/2 − dz² is −0.04, with z along the axis of Vzz. These counts move charge from anions to cations, so they compare only between sites with like neighbours, and to about 0.03 electron. A positive imbalance makes Vzz more positive, but uneven p orbitals, which aren't counted, often outweigh it.", "At Se and S, a coarser mesh of k-points may change the gradient by up to a quarter, or by 0.04 × 10²¹ V/m² where it is small."]}, "run_times": {"this_property": ["r²SCAN single point with electric field gradients, 2 runs (12 atoms): 14 s (960 k-points) and 14 s (507 k-points) on 16 vCPUs.", "r²SCAN single point (12 atoms, 507 k-points): 15 s on 16 vCPUs (AMD EPYC).", "Together these used 11 vCPU-minutes."]}}